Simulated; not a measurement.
{"title": "The residual resistivity of amorphous Rh80Al20", "composition, at.%": {"Rh": 80.0, "Al": 20.0}, "series": ["The residual resistivity of amorphous Rh–Al"], "method": "The Kubo–Greenwood formula, summed by our own script on the levels and velocities of plane-wave PAW DFT in VASP 6.6.1, in r²SCAN, PBEsol and LDA, all on structures that PBEsol relaxed at 400 eV on 2×2×2 k-points. Each method has one self-consistent run on each cell, on 8 other inequivalent k-points, at 400 eV, with a Gaussian smearing of 0.1 eV and the PBE PAW datasets Al and Rh. The runs have no spin, and no moments were tried. A periodic cell conducts perfectly by itself, so each one's conductivity, as a mean over directions, was summed with an added scattering rate η of 0.1 to 0.5 eV (a Lorentzian's half width), and fitted to 1/(ρ + aη) + cη. The result is the cells' mean ρ, and the extrapolation is our own. The atoms are at rest, so it leaves out phonons, as well as grain boundaries, surfaces, spin–orbit coupling and localisation beyond the cell.", "structures found by": "Three glasses of 140 atoms in a cube were quenched on the learned potential PET-MAD-XS, which has no spin, with every mass set to 40 u. Each random packing was held at 3200 K for 4 ps, cooled to 960 K at a fixed volume, in 20 ps, and then further at zero pressure. The learned potential PET-MAD relaxed its atoms, and PBEsol then relaxed those and its volume. That is a far faster quench than any real one, and a deposited film may be less dense, differently ordered, partly crystalline or of several phases.", "our tests": "We haven't tested the size of the glass's cell, or the speed of its quench.", "lab check": "This method missed its lab check on glasses. r²SCAN (or PBEsol, for one with moments) was off by a factor of 1.5 on average, where our limit for passing is 1.35, against the measured resistivities of 14 amorphous alloys of transition metals with Si, Al or N. It was too low for 12 of them, and sevenfold too low for the richest in Si. It also put two of Ti with Si in the wrong order, among three pairs that differ only in composition. All were of two elements, only one had N, and none had Cu, Ru, Rh, Ir, B, C, O or two transition metals.", "doubts": ["Some of these results are doubtful; see the notes after them."], "results": {"r²SCAN": {"the residual resistivity, in µΩ·cm": 95.9, "the same from each cell alone, µΩ·cm": [97.3, 98.0, 92.4], "the same from η of 0.2 to 0.6 eV, µΩ·cm": 95.4, "states at the Fermi level, per eV and atom": 1.1}, "PBEsol": {"the residual resistivity, in µΩ·cm": 94.5, "the same from each cell alone, µΩ·cm": [95.5, 96.4, 91.5], "the same from η of 0.2 to 0.6 eV, µΩ·cm": 94.1, "states at the Fermi level, per eV and atom": 1.2}, "LDA": {"the residual resistivity, in µΩ·cm": 94.1, "the same from each cell alone, µΩ·cm": [95.1, 96.1, 91.2], "the same from η of 0.2 to 0.6 eV, µΩ·cm": 93.7, "states at the Fermi level, per eV and atom": 1.2}}, "the methods' range, as % of their mean": 2, "the relaxed cells, in PBEsol": {"density, g/cm³": 10.5, "shortest and typical distance from an atom of the first element to the nearest of the second, Å": {"Al–Al": [2.73, 3.08], "Al–Rh": [2.36, 2.45], "Rh–Rh": [2.45, 2.56]}}, "the first cell": {"vectors, Å": [[12.474, 0.0, 0.0], [0.0, 12.474, 0.0], [0.0, 0.0, 12.474]], "atoms, Å": [["Al", 4.13, 6.5, 3.05], ["Al", 1.87, 7.95, 1.06], ["Al", 6.96, 10.05, 5.4], ["Al", 1.12, 5.33, 9.16], ["Al", 2.26, 8.91, 5.35], ["Al", 8.83, 12.41, 1.35], ["Al", 3.18, 11.4, 11.33], ["Al", 8.84, 6.31, 11.56], ["Al", 3.81, 11.34, 2.86], ["Al", 1.34, 5.94, 3.42], ["Al", 10.71, 2.76, 10.01], ["Al", 1.85, 4.06, 11.75], ["Al", 0.88, 9.65, 8.32], ["Al", 1.72, 1.16, 8.46], ["Al", 9.9, 8.76, 1.66], ["Al", 4.75, 5.42, 9.58], ["Al", 8.86, 6.67, 7.58], ["Al", 3.78, 0.51, 5.12], ["Al", 6.62, 8.93, 11.79], ["Al", 7.31, 1.4, 3.49], ["Al", 7.41, 1.58, 11.79], ["Al", 1.29, 1.39, 0.67], ["Al", 3.46, 3.71, 5.8], ["Al", 11.48, 9.85, 10.5], ["Al", 5.54, 2.23, 9.56], ["Al", 9.54, 3.02, 7.46], ["Al", 5.32, 10.25, 7.91], ["Al", 11.93, 11.83, 4.52], ["Rh", 5.08, 7.86, 1.17], ["Rh", 11.95, 7.43, 2.25], ["Rh", 8.32, 2.32, 9.68], ["Rh", 7.68, 6.48, 5.29], ["Rh", 5.23, 3.75, 7.57], ["Rh", 2.66, 7.41, 9.54], ["Rh", 9.38, 11.04, 9.79], ["Rh", 9.88, 7.48, 9.67], ["Rh", 8.34, 2.43, 1.52], ["Rh", 7.68, 11.51, 11.67], ["Rh", 9.86, 5.95, 1.48], ["Rh", 3.52, 4.12, 3.31], ["Rh", 10.01, 11.0, 6.02], ["Rh", 11.24, 7.18, 7.13], ["Rh", 1.97, 11.37, 4.53], ["Rh", 4.07, 12.41, 9.09], ["Rh", 3.71, 6.34, 11.69], ["Rh", 12.27, 9.64, 0.8], ["Rh", 11.42, 0.21, 10.0], ["Rh", 0.69, 9.51, 3.23], ["Rh", 9.92, 5.15, 5.83], ["Rh", 2.37, 10.36, 0.97], ["Rh", 10.43, 11.29, 12.22], ["Rh", 3.87, 8.19, 7.2], ["Rh", 7.51, 4.85, 0.98], ["Rh", 8.53, 11.17, 3.72], ["Rh", 7.75, 9.0, 9.5], ["Rh", 2.73, 1.5, 11.05], ["Rh", 1.37, 3.39, 7.27], ["Rh", 6.59, 6.35, 2.96], ["Rh", 8.06, 0.21, 5.71], ["Rh", 5.46, 5.02, 5.03], ["Rh", 9.15, 9.11, 11.68], ["Rh", 4.39, 3.68, 11.39], ["Rh", 2.44, 11.43, 7.1], ["Rh", 9.93, 6.9, 3.99], ["Rh", 5.51, 6.24, 7.22], ["Rh", 6.96, 4.1, 10.95], ["Rh", 5.58, 10.61, 10.39], ["Rh", 4.37, 10.26, 5.45], ["Rh", 5.68, 12.36, 6.81], ["Rh", 5.26, 0.5, 11.4], ["Rh", 9.76, 1.1, 3.35], ["Rh", 8.06, 8.55, 3.56], ["Rh", 10.67, 9.31, 4.12], ["Rh", 3.8, 1.66, 7.22], ["Rh", 11.75, 1.88, 7.92], ["Rh", 5.75, 9.58, 3.1], ["Rh", 10.73, 11.1, 2.36], ["Rh", 6.35, 3.7, 3.05], ["Rh", 6.37, 0.14, 1.45], ["Rh", 7.68, 10.14, 1.44], ["Rh", 0.54, 11.81, 12.05], ["Rh", 10.72, 9.56, 8.06], ["Rh", 6.23, 6.47, 11.7], ["Rh", 8.56, 2.81, 5.2], ["Rh", 1.12, 1.06, 5.85], ["Rh", 9.49, 3.91, 12.07], ["Rh", 3.82, 8.89, 11.6], ["Rh", 11.33, 0.91, 1.25], ["Rh", 6.93, 0.09, 9.26], ["Rh", 12.2, 5.29, 0.78], ["Rh", 7.9, 10.74, 7.62], ["Rh", 9.13, 8.58, 6.03], ["Rh", 1.35, 7.51, 7.18], ["Rh", 3.26, 8.83, 3.11], ["Rh", 0.76, 11.94, 2.29], ["Rh", 11.97, 2.93, 12.22], ["Rh", 11.42, 5.24, 10.7], ["Rh", 7.16, 6.33, 9.3], ["Rh", 6.79, 8.33, 7.24], ["Rh", 7.77, 7.54, 1.06], ["Rh", 2.27, 1.37, 3.21], ["Rh", 11.22, 7.48, 12.1], ["Rh", 5.73, 2.34, 5.3], ["Rh", 8.72, 4.66, 3.45], ["Rh", 9.16, 4.75, 9.42], ["Rh", 5.33, 7.77, 4.96], ["Rh", 12.42, 7.52, 4.8], ["Rh", 12.2, 1.74, 3.66], ["Rh", 10.66, 3.32, 2.03], ["Rh", 11.6, 4.94, 3.69], ["Rh", 10.55, 1.01, 5.8], ["Rh", 2.95, 6.39, 5.22], ["Rh", 2.38, 5.53, 1.27], ["Rh", 4.95, 5.09, 1.12], ["Rh", 5.81, 2.66, 0.74], ["Rh", 1.29, 9.17, 11.13], ["Rh", 3.62, 0.37, 0.93], ["Rh", 3.26, 2.89, 1.08], ["Rh", 4.75, 1.63, 2.95], ["Rh", 1.14, 6.51, 11.48], ["Rh", 5.25, 8.04, 9.56], ["Rh", 5.09, 10.51, 0.73], ["Rh", 0.91, 3.48, 2.05], ["Rh", 1.3, 11.64, 9.66], ["Rh", 3.19, 3.35, 9.18], ["Rh", 11.43, 4.6, 8.1], ["Rh", 3.05, 5.53, 7.65], ["Rh", 1.36, 3.48, 4.58], ["Rh", 3.23, 9.87, 9.2], ["Rh", 0.69, 2.95, 9.89], ["Rh", 7.2, 1.97, 7.43], ["Rh", 0.03, 9.83, 5.98], ["Rh", 12.04, 11.86, 7.56], ["Rh", 9.44, 0.44, 8.08], ["Rh", 5.93, 12.0, 4.12], ["Rh", 11.61, 3.25, 5.73], ["Rh", 7.56, 4.58, 7.08], ["Rh", 9.76, 1.22, 11.73], ["Rh", 12.37, 7.65, 9.47], ["Rh", 0.44, 5.43, 6.04]]}, "notes_on_the_results": {"doubts": ["A glass has some crystalline order, by its bonds' orientations or its Bragg peaks."]}, "run_times": ["melting and quenching, on the learned potential PET-MAD-XS, 3 runs (140 atoms): 1,183 to 1,242 s each on 4 vCPUs (AMD EPYC).", "relaxations with the learned potential PET-MAD, and not DFT, 3 runs (140 atoms): 29 to 58 s each on 4 vCPUs (AMD EPYC).", "PBEsol relaxation, in VASP, 3 runs (140 atoms): 1,759 to 2,462 s each on 32 vCPUs (AMD EPYC).", "r²SCAN single point with optical matrix elements, in VASP, 3 runs (140 atoms): 1,293 to 1,750 s each on 32 vCPUs (AMD EPYC).", "PBEsol single point with optical matrix elements, in VASP, 3 runs (140 atoms): 1,220 to 1,886 s each on 32 vCPUs (AMD EPYC).", "LDA single point with optical matrix elements, in VASP, 3 runs (140 atoms): 923 to 2,345 s each on 32 vCPUs (AMD EPYC, Intel Xeon)."]}